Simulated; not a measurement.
{"formula": "ScCu", "space_group": "Pm-3m", "property": "optical response and colour of a metal", "method": {"name": "r²SCAN", "program": "dft", "known_error": "In our tests on 21 metals, its reflectance near 633 nm missed the measured one by 4 percentage points in the median, but by 19 to 28 in copper, TiN and AuAl₂, and in an earlier test by 38 in VN."}, "notes": ["The spectrum is that of independent particles, without local fields or spin–orbit coupling. The free electrons' damping isn't calculated, but taken as 0.1 eV. The transitions between bands are smeared by 0.1 eV, and their lifetimes, which would smooth peaks and dips, are left out.", "A reflectance is a flat surface's at normal incidence, and the colour is that of its mirror reflection in daylight. They and ε are means over polarisations. The film is free-standing and has that mean ε, and the sunlight is AM1.5G. The sphere is far smaller than the wavelength, and a value for a range is a mean over photon energy. The dip is the lowest clear local minimum from 390 to 750 nm, and its place is only rough.", "r²SCAN puts the filled d bands of Cu too high, so any transitions from them begin too low, in a true metal by some tenths of an eV.", "The lowest plasmon is taken as the first energy at which ε₁ rises through zero with an ε₂ under 2, or under 5 if that zero is sharp. The strongest peak of energy loss can lie far higher. Over 8 eV ε₁ often grazes zero, so the plasmon can be many eV wide, and another zero could have counted. Its energy hasn't been tested against measurement."], "caution": "The crystal's structure or ground state is in some doubt; see the notes after the results.", "structure": {"cell": {"a": 3.236}, "sites": [["Sc", "1a", 0, 0, 0], ["Cu", "1b", 0.5, 0.5, 0.5]], "relaxed_in": "r²SCAN", "starting_structure": "a measured one from the Crystallography Open Database"}, "values": {"unscreened_plasma_energy_of_free_electrons_eV": 5.55, "lowest_plasmon_eV": 13.04, "interband_onset_eV": null, "reflectance_percent": {"450 nm": 28, "550 nm": 37, "633 nm": 47, "650 nm": 49}, "permittivity_at_633_nm": {"ε1": -2.8, "ε2": 7.0}, "dip_in_reflectance": {"wavelength_nm": 470, "reflectance_percent": 27}, "interband_ε2": {"0.5 eV": 86, "0.75 eV": 28, "1 eV": 9.9, "1.25 eV": 6.6, "1.5 eV": 5.7, "2 eV": 6.5, "3 eV": 8.0, "5 eV": 7.7}, "plasmonic_quality_−ε1/ε2_at_633_nm": 0.4, "colour_CIELAB": {"L*": 68, "a*": 7, "b*": 13, "C*": 14}, "sunlight_absorbed_by_an_opaque_piece_percent": 40, "daylight_through_a_10_nm_film_percent": 54, "absorption_of_a_small_sphere_in_water_um2_per_um3": {"400 to 700 nm": 27, "700 to 1350 nm": 9.1}, "mean_interband_ε2_from_800_to_2500_nm": 22}, "ground_state": {"method": "r²SCAN", "program": "dft", "energy_above_hull_meV_per_atom": 0, "magnetic_order": "none"}, "notes_on_the_results": {"notes": ["The mean ε₁ first rises through zero at 2.36 eV, but with an ε₂ of 6.0 that is too damped to count as a plasmon. The lowest zero that is sharp, or has little loss, is the plasmon at 13.04 eV.", "Up to 8 eV, the mean ε₂ of the transitions between bands has local peaks of 85 at 0.4 eV, 11 at 3.8 eV and 11 at 5.4 eV. It is already over 1 at 0.3 eV, the lowest energy that is looked at, so no onset is given. A clear window, in which it stays under 1 just above the plasmon, is looked for only where the plasmon lies under 5 eV.", "Between 0.5 and 5 eV, a small sphere of it in water absorbs with its most prominent peak at 2.25 eV, where its cross-section for each volume is 32 μm² per μm³ and ε is −0.72 + 6.4i. By 5 eV that cross-section has risen further, to 40. The sphere's plasmon needs ε₁ near −3.5 and a small ε₂.", "The remaining notes are on the crystal's structure and ground state.", "Learned potentials relaxed some other structures of this formula and put them higher, and DFT didn't calculate them, so one may still be lower."]}, "run_times": {"this_property": ["r²SCAN single point with independent-particle optics (2 atoms, 13×13×13 k-mesh, 16 empty bands): 13 s on 4 vCPUs (Intel Xeon)."]}}